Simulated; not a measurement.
{"formula": "FeCr2SeS3", "space_group": "Cm", "property": "band gap", "method": {"name": "HSE06, without phonons or spin–orbit coupling", "program": "dft", "known_error": "In our tests on 44 magnetic insulators of 3d metals, HSE06 missed the measured gap, mostly an edge of absorption, by 0.7 eV on average, and was usually too wide."}, "notes": ["The least direct gap is taken within one spin.", "HSE06's band edges were sought on its k-mesh, at points where the ground state's bands lie at or near their edges, and where its own levels pointed to a narrower gap. So a place that symmetry doesn't fix is usually taken from those bands, and is only rough.", "HSE06 can open a false gap in a magnetic chalcogenide, pnictide or intermetallic compound of V, Cr, Fe, Co or Ni that is really a metal, or make a real gap far too wide: in one of our tests three times the measured one.", "Coordinates of k are in the reciprocal axes of the conventional cell.", "The remaining notes are on the crystal's structure and ground state.", "r²SCAN's large moments can open a gap in a chalcogenide or pnictide of Fe, Co or Ni that is really a metal, as FeSe is, though a real gap may also be over twice as wide.", "r²SCAN can choose the wrong magnetic order, or give one to a crystal that really has none."], "caution": "The crystal's structure or ground state is in some doubt; see the notes after the results.", "structure": {"cell": {"a": 13.219, "b": 3.511, "c": 6.106, "beta": 119.39}, "sites": [["Fe", "2a", 0, 0, 0], ["Cr", "2a", 0.2519, 0, 0.2832], ["Cr", "2a", 0.7305, 0, 0.7312], ["Se", "2a", 0.365, 0, 0.0497], ["S", "2a", 0.1245, 0, 0.4559], ["S", "2a", 0.6291, 0, 0.9757], ["S", "2a", 0.8585, 0, 0.5576]], "relaxed_in": "r²SCAN", "starting_structure": "a calculated one from the Alexandria database"}, "values": {"band_gap_eV": 1.32, "gap_type": "between opposite spins", "valence_top_at": "zone-boundary point k = (1, 0, 0)", "conduction_bottom_at": "near k = (1, 0.19, −0.5)", "least_direct_gap_eV": 1.82, "least_direct_gap_at": "near k = (1, 0.17, −0.5)"}, "ground_state": {"method": "r²SCAN", "program": "dft", "energy_above_hull_meV_per_atom": 33, "band_gap_eV": 0.07, "magnetic_order": "ferrimagnetic", "kind_of_order_is_decided_in_this_method": false}, "notes_on_the_results": {"notes": ["The valence top is in the minority spin, and the conduction bottom in the other.", "The remaining notes are on the crystal's structure and ground state.", "Another structure of this formula, one from the Materials Project in space group Imm2, lies 31 meV per atom below the crystal.", "The magnetic order is undecided, since the lowest states are too close to rank with confidence.", "The gap depends on the order: in r²SCAN and on the same k-points, another state, with opposed spins and no net moment, has a gap of 0.50 eV."]}, "run_times": {"this_property": ["HSE06 single point with band energies (7 atoms, 72 k-points, bands at 13 k-points, spin-polarised): 60 s on 16 vCPUs (AMD EPYC)."]}}